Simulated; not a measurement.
{"formula": "PbO", "space_group": "Pnma", "property": "band gap under pressure", "method": {"name": "r²SCAN+rVV10, from cells of slightly less and more volume with the shape and atoms relaxed, at 0 K", "program": "dft", "known_error": "In our tests of r²SCAN on nine mostly stiff crystals without moments, the gap's dE/d ln V was on average 1.0 eV from the measured one and its dE/dP 7 meV per GPa, though a soft crystal's error per GPa can be many times that."}, "notes": ["Its molecules, chains or layers are only weakly bound to one another, so the modulus, and any slope per GPa, is rough.", "The slopes leave out spin–orbit coupling, which can change them.", "The remaining notes are on the crystal's structure and ground state.", "The gap in r²SCAN+rVV10 is typically 20 to 30% too narrow, by our tests.", "With spin–orbit coupling a gap in r²SCAN+rVV10 is usually too narrow, so it needn't be nearer the real one than the gap without."], "caution": "The crystal's structure or ground state is in some doubt; see the notes after the results.", "structure": {"cell": {"a": 12.053, "b": 3.495, "c": 3.567}, "sites": [["Pb", "4c", 0.1353, 0.25, 0.2416], ["O", "4c", 0.3175, 0.25, 0.1539]], "relaxed_in": "r²SCAN+rVV10", "starting_structure": "a calculated one from the Open Quantum Materials Database"}, "values": {"gap_slope_with_pressure_meV_per_GPa": -67.3, "gap_slope_with_log_volume_eV": 1.68, "least_direct_gap_slope_with_log_volume_eV": 3.02, "hydrostatic_bulk_modulus_GPa": 25.0}, "measured": ["Measured on PbO (massicot, Pbcm): bulk modulus 23 GPa (isothermal).", "Measured on PbO (phase not stated): bulk modulus 23.1 GPa."], "ground_state": {"method": "r²SCAN+rVV10", "program": "dft", "energy_above_hull_meV_per_atom": 35, "band_gap_eV": 2.05, "band_gap_with_spin_orbit_eV": 1.93, "magnetic_order": "none"}, "notes_on_the_results": {"notes": ["With 2% less and more volume (steps of 0.02 in ln V), and the shape and atoms relaxed, the pressure changes by +0.54 and −0.46 GPa, which is a bulk modulus of 25.0 GPa. Each 1% of volume changes a by 0.53%, b by 0.12% and c by 0.34%.", "The r²SCAN+rVV10 gap changes by −33 meV when squeezed and by +35 meV when stretched, so dE/d ln V is 1.68 eV and dE/dP is −67.3 meV per GPa.", "The least direct gap changes by −61 meV when squeezed and by +60 meV when stretched, so its dE/d ln V is 3.02 eV and its dE/dP is −120.9 meV per GPa.", "The remaining notes are on the crystal's structure and ground state.", "The crystal lies 35 meV per atom above another structure of this formula, a measured one (COD 9012701) in space group P4/nmm."]}, "run_times": {"this_property": ["r²SCAN+rVV10 relaxation in a fixed cell, 6 runs (8 atoms, 256 k-points): from 6 s (1 step) to 17 s (5 steps) on 16 vCPUs, summing to 64 s.", "r²SCAN+rVV10 single point with band energies, 3 runs (8 atoms, 80 k-points): from 11 s (bands at 44 k-points) to 13 s (bands at 59 k-points) on 4 vCPUs (AMD EPYC), summing to 35 s.", "Together these used 19 vCPU-minutes."]}}